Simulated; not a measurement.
{"formula": "Ca5Nb4O15", "space_group": "P-3m1", "property": "large polarons", "method": {"name": "r²SCAN, by Fröhlich's model and Feynman's solution of it, from the band masses, the Born charges and the vibrations at Γ", "program": "dft", "known_error": "In our tests on six simple semiconductors and halides, the electrons' coupling lay within 20% of the value that follows from measurements in five (listed by Devreese, arXiv:cond-mat/0004497) and was half of it in CuCl (whose measured phonon we took from memory), and holes, edges of d or f bands and compounds of Pb, Bi or Po weren't tested."}, "notes": ["The remaining notes are on the crystal's structure and ground state.", "In a wide-gap oxide of Ti, V, Nb, Ta, Mo or W, the gap in r²SCAN is typically 0 to 15% below the measured edge of absorption, by our tests."], "structure": {"cell": {"a": 5.576, "c": 11.302}, "sites": [["Ca", "1a", 0, 0, 0], ["Ca", "2d", "1/3", "2/3", 0.2349], ["Ca", "2d", "1/3", "2/3", 0.549], ["Nb", "2c", 0, 0, 0.3218], ["Nb", "2d", "1/3", "2/3", 0.894], ["O", "3e", 0.5, 0, 0], ["O", "6i", 0.1629, 0.8371, 0.8048], ["O", "6i", 0.1727, 0.8273, 0.3948]], "relaxed_in": "r²SCAN", "starting_structure": "a guess, made by putting other elements into another crystal's structure, and relaxing or resizing it with learned potentials"}, "values": {"electron_frohlich_coupling": null, "electron_polaron_binding_meV": null, "electron_polaron_mass_m_e": null, "hole_frohlich_coupling": null, "hole_polaron_binding_meV": null, "hole_polaron_mass_m_e": null, "mean_longitudinal_polar_phonon_meV": null}, "ground_state": {"method": "r²SCAN", "program": "dft", "energy_above_hull_meV_per_atom": 94, "magnetic_order": "none"}, "notes_on_the_results": {"notes": ["A vibration at Γ is imaginary, at 188i cm⁻¹, so the crystal would distort. That vibration's kinetic energy is 100% O. The model can't be solved with that vibration. ε∞, which doesn't depend on the vibrations, is 4.64."]}, "run_times": {"this_property": ["r²SCAN DFPT Γ-point phonons, permittivity and Born charges with their ground state (24 atoms, 36 k-points, further k-points of its own for the field's response): 72 s on 16 vCPUs (AMD EPYC).", "r²SCAN single point with band energies, 2 runs (24 atoms, 36 k-points, bands at 56 k-points): 13 s each on 16 vCPUs (AMD EPYC).", "Together these used 26 vCPU-minutes."]}}